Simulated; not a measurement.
{"formula": "K2SrThS4", "space_group": "P2/m", "property": "spin–orbit splittings at the band edges", "method": {"name": "r²SCAN with spin–orbit coupling", "program": "dft", "known_error": "In our tests on 11 semiconductors with no atom heavier than tellurium, r²SCAN's split-off energies were typically 5% under the measured ones (in Carrier and Wei, arXiv:cond-mat/0403409), while its gaps are usually too narrow, and its spin splittings have had only one test against measurement (Sakano et al., arXiv:1205.3005)."}, "notes": ["The bands, and so the gap, were made self-consistent with spin–orbit coupling, with no atom moved.", "The crystal has an inversion, which with time reversal keeps every level twofold, so no band's spins are split.", "Coordinates of k are in the reciprocal axes of the conventional cell.", "The remaining notes are on the crystal's structure and ground state.", "The gap in r²SCAN+rVV10 is typically 20 to 30% too narrow, by our tests."], "structure": {"cell": {"a": 7.362, "b": 4.252, "c": 7.654, "beta": 108.5}, "sites": [["K", "1a", 0, 0, 0], ["K", "1e", 0.5, 0.5, 0], ["Sr", "1f", 0, 0.5, 0.5], ["Th", "1g", 0.5, 0, 0.5], ["S", "2m", 0.2585, 0, 0.712], ["S", "2n", 0.279, 0.5, 0.2897]], "relaxed_in": "r²SCAN+rVV10", "starting_structure": "a calculated one from the Alexandria database"}, "values": {"r²SCAN_gap_without_the_coupling_eV": 2.76, "r²SCAN_gap_with_the_coupling_eV": 2.75, "valence_top_at": "zone-boundary point k = (0.5, 0, −0.5)", "conduction_bottom_at": "Γ", "valence_spin_splitting_meV": 0, "valence_spin_splitting_coefficient_α_eV_Å": 0, "conduction_spin_splitting_meV": 0, "conduction_spin_splitting_coefficient_α_eV_Å": 0}, "ground_state": {"method": "r²SCAN+rVV10", "program": "dft", "energy_above_hull_meV_per_atom": 10, "magnetic_order": "none"}, "notes_on_the_results": {"notes": ["Without the coupling, neither edge is a threefold level that lies clear of the other bands, so no split-off energy is given."]}, "run_times": {"this_property": ["r²SCAN single point, 2 runs (8 atoms): 4 s (48 k-points) and 8 s (168 k-points) on 4 vCPUs (AMD EPYC).", "r²SCAN single point with band energies, 2 runs (8 atoms, 48 k-points): 8 s (bands at 108 k-points) and 10 s (bands at 30 k-points) on 4 vCPUs.", "r²SCAN+SOC single point with band energies (8 atoms, 48 k-points, with a search for the band edges over many further k-points): 9 s on 16 vCPUs (Intel Xeon).", "Together these used 4.4 vCPU-minutes."]}}